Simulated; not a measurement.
{"formula": "Li5Hf2F13", "space_group": "C2/m", "property": "relaxed structure and formation energy", "method": {"name": "r²SCAN", "program": "dft", "known_error": "On oxides and halides in our tests, it missed measured formation enthalpies by 0.07 eV per atom and volumes by 1% on average. Its competing phases and elements may have used any of our builds. Put on one zero, their energies agreed within 0.13 meV per atom in nine of ten, but about one magnetic run in fifty ended in another state."}, "notes": ["The values with spin–orbit coupling rest on a further run, with no atom moved. All the others leave it out.", "The hull is built from a list of measured and predicted phases of these elements, in the same method. Most of those were relaxed by a learned potential and then loosely by DFT, which in a few left the potential's cell as it was.", "In our tests the cohesive energies of 22 transition metals missed by 0.4 eV per atom on average, and a compound carries its elements' errors in proportion.", "A label such as Li1 counts that element's sites, in the structure's order.", "The formation energy is relative to bcc Li, hcp Hf and F₂ molecules.", "Our list of phases has no other structure of this formula, so none was compared.", "The gap of a halide in r²SCAN is typically 25 to 35% too narrow, by our tests."], "values": {"formation_energy_eV_per_atom": -3.591, "energy_above_hull_meV_per_atom": 69, "cohesive_energy_eV_per_atom": 5.19, "band_gap_eV": 7.72, "gap_is_direct": true, "least_direct_gap_eV": 7.72, "density_g_per_cm3": 4.69, "volume_Å3_per_atom": 11.31, "magnetic_order": "none", "formation_energy_with_spin_orbit_eV_per_atom": -3.589, "band_gap_with_spin_orbit_eV": 7.69, "least_direct_gap_with_spin_orbit_eV": 7.69, "dimensions_of_bonding": 3, "is_polar": false, "nearest_neighbours_Å": {"Li–F": 1.93, "Hf–F": 2.03}, "neighbours": {"Li1": "8 F (4 at 2.04 and 4 at 2.44 Å) [distorted LiF₈ cube]", "Li2": "6 F (2 at 1.93, 2 at 2.09 and 2 at 2.49 Å) [distorted LiF₆ trigonal prism]", "Li3": "6 F (2 at 2.01, 2 at 2.11 and 2 at 2.21 Å) [distorted LiF₆ trigonal prism]", "Hf": "7 F at 2.03 to 2.07 Å", "F1": "2 Hf at 2.06 Å (180° apart)", "F2": "3 Li (1 at 1.93, 1 at 2.21 and 1 at 2.44 Å) and 1 Hf at 2.04 Å", "F3": "1 Hf at 2.03 Å and 2 Li at 2.04 and 2.11 Å", "F4": "3 Li (1 at 2.01, 1 at 2.09 and 1 at 2.49 Å) and 1 Hf at 2.07 Å"}, "shortest_distances_of_other_pairs_Å": {"Li–Li": 3.17, "Li–Hf": 3.27}, "lowest_mixture_of_other_formulas": [{"formula": "Li2HfF6", "space_group": "P-31m", "share_of_atoms": 0.675, "formation_energy_eV_per_atom": -3.712}, {"formula": "Li4HfF8", "space_group": "Pnma", "share_of_atoms": 0.325, "formation_energy_eV_per_atom": -3.551, "structure_is_by_analogy": true}], "energy_above_that_mixture_meV_per_atom": 69}, "structure": {"cell": {"a": 11.243, "b": 5.188, "c": 7.936, "beta": 102.3}, "sites": [["Li", "2a", 0, 0, 0], ["Li", "4i", 0.1717, 0, 0.3961], ["Li", "4i", 0.3009, 0, 0.8217], ["Hf", "4i", 0.4207, 0, 0.2407], ["F", "2d", 0, 0.5, 0.5], ["F", "8j", 0.0643, 0.2515, 0.2642], ["F", "8j", 0.1277, 0.263, 0.9655], ["F", "8j", 0.1959, 0.2561, 0.6666]], "relaxed_in": "r²SCAN", "before_relaxation": {"source": "a guess, made by putting other elements into another crystal's structure, and relaxing or resizing it with learned potentials", "space_group": "C2/m", "cell": {"a": 10.932, "b": 5.171, "c": 7.993, "beta": 97.63}, "sites": [["Li", "2a", 0, 0, 0], ["Li", "4i", 0.1713, 0, 0.4174], ["Li", "4i", 0.2748, 0, 0.8394], ["Hf", "4i", 0.4268, 0, 0.249], ["F", "2d", 0, 0.5, 0.5], ["F", "8j", 0.0692, 0.2481, 0.2563], ["F", "8j", 0.1309, 0.2594, 0.9476], ["F", "8j", 0.191, 0.2522, 0.6482]]}}, "notes_on_the_results": {"notes": ["DFT reaches this structure both by itself and after a learned potential has taken the relaxation's first steps. No distortion of lower symmetry was looked for, except any that an order of spins or orbitals brings, so the crystal may be unstable against one.", "Through its 8 F, Li1 shares edges with 6 Li and 4 Hf. Through its 6 F, Li2 shares edges with 6 Li and 1 Hf, and corners with 4 Hf. Through its 6 F, Li3 shares edges with 5 Li and 2 Hf, and corners with 2 Hf. Through its 7 F, Hf shares edges with 5 Li, and corners with 6 Li and 1 Hf.", "No moments survive from a start with parallel spins.", "The band gap is direct, at the zone-boundary point k = (1, 0, 0). The valence bands are as high at a point near k = (0.72, 0, −0.44), to within 0.01 eV. Here k is in the reciprocal axes of the conventional cell."]}, "run_times": {"relaxation_and_ground_state": ["The learned potential PET-MAD, first guess at the structure, which DFT may not use (20 atoms): 10 s on 4 vCPUs (Intel Xeon).", "r²SCAN single point, 3 runs (20 atoms): from 10 s (30 k-points) to 22 s (48 k-points, spin-polarised) on 4 vCPUs (Intel Xeon), summing to 53 s.", "r²SCAN single point (20 atoms, 192 k-points): 14 s on 16 vCPUs (Intel Xeon).", "r²SCAN relaxation, 2 runs (20 atoms, 7 steps): 15 s (48 k-points) and 17 s (30 k-points) on 16 vCPUs (Intel Xeon).", "r²SCAN single point with band energies (20 atoms, 50 k-points, bands at 88 k-points): 14 s on 16 vCPUs (Intel Xeon).", "r²SCAN single point with band energies (20 atoms, 50 k-points, bands at 32 k-points): 18 s on 4 vCPUs (Intel Xeon).", "r²SCAN+SOC single point with band energies (20 atoms, 30 k-points, bands at 11 k-points): 19 s on 16 vCPUs (Intel Xeon).", "Together these used 26 vCPU-minutes."]}}